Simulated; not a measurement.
{"formula": "LaScCu3", "space_group": "Cmcm", "property": "Bader charges", "method": {"name": "r²SCAN, with Bader's analysis of the density", "program": "our DFT code", "known_error": "In our tests on over 100 crystals, our DFT code's and VASP's mean charges of an element differed by 0.01 e in the median, and by about 0.3 e at most, in perchlorates, where our DFT code's match a calculation with all the electrons."}, "notes": ["Sites are numbered by element in the order of the structure's list, and are given only where an element's atoms differ by 0.05 e or more.", "A Bader charge is not an oxidation state: in a salt it's usually smaller, and in an alloy it also counts how the atoms share the space.", "Our own script averages the atoms' charges, and gives any maximum of the density on a bond between two like atoms of a non-metal or metalloid to those atoms.", "Electrons between the atoms, as in an electride, count as an atom's unless the density has a maximum there."], "structure": {"cell": {"a": 3.658, "b": 25.139, "c": 4.215}, "sites": [["La", "4c", 0, 0.0768, 0.25], ["Sc", "4c", 0, 0.7907, 0.25], ["Cu", "4c", 0, 0.3722, 0.25], ["Cu", "4c", 0, 0.4736, 0.25], ["Cu", "4c", 0, 0.6821, 0.25]], "relaxed_in": "r²SCAN", "starting_structure": "a calculated one from the Alexandria database"}, "values": {"mean_charges_e": {"La": 1.39, "Sc": 1.49, "Cu": -0.96}, "charges_of_unlike_sites_e": {"Cu1": -0.88, "Cu2": -0.69, "Cu3": -1.31}, "mean_basin_volumes_Å3": {"La": 21.9, "Sc": 13.0, "Cu": 20.7}}, "ground_state": {"method": "r²SCAN", "program": "our DFT code", "energy_above_hull_meV_per_atom": 49, "magnetic_order": "none"}, "run_times": {"this_property": ["Our DFT code, r²SCAN single point with Bader charges (10 atoms, 540 k-points): 62 s on 4 vCPUs (AMD EPYC)."]}}